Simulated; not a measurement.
{"series": "Ru(dmbd)(CO)3* + O* → Ru(CH3C(CH)C(CH2)CH3)(CO)3* + OH* (dmbd is 2,3-dimethylbutadiene, C6H10) on Ru(0001)", "what_changes": "the layer that covers the face", "about": "These values are gathered from the members' own records, and the series may have further members that aren't given here. A pair of members is compared in the methods that have both. The methods disagree on it if two put it in opposite orders, each by more than any stated margin, and it's otherwise too close to tell if one is within that margin. Signs are counted likewise. A percentage is null where the mean size is within the margin. Agreement between methods doesn't show that they're right.", "quantities": [{"quantity": "the top above the reactants, in eV", "methods_and_checks": ["Plane-wave PAW DFT. rev-vdW-DF2 made the structures and vibrations, from starts that learned potentials proposed, and r²SCAN+rVV10, optB88-vdW and RPBE are single points on those structures. optB88-vdW is close kin to rev-vdW-DF2, so their agreement shows little. RPBE has no dispersion, so it binds large fragments too weakly, to the slab and to each other. A star marks what is adsorbed. Energies are electronic, with no zero-point energy unless they say so. PET-MAD ran with D3 dispersion. A covered cell keeps its whole layer, and no barrier to getting through that is counted. Against 15 barriers of small molecules on Ru, Rh, Ir and NiAl, derived from measurements (three are those of functionals that match molecular beams, one of them RPBE), the mean absolute error was 0.41 eV (46% of the mean size) in rev-vdW-DF2, 0.50 (55%) in r²SCAN+rVV10, 0.35 (39%) in optB88-vdW and 0.16 (18%) in RPBE. On average rev-vdW-DF2 put the 7 from the gas 0.56 eV (77%) too low, the 5 splittings on the surface 0.29 eV (31%) too low and the 3 recombinations 0.28 eV (22%) too high. In rev-vdW-DF2, 29 differences between them of over 0.2 eV (0.87 on average) were 58% off, and 86% had the right sign. So rev-vdW-DF2 missed our pass mark (0.2 eV and 25%, with differences under 50% off and 85% right in sign). RPBE met it. Trends between faces are barely tested. No measured case had a halogen, a precursor or a large ligand, or was on Mo or a silicide. That check is of clean faces. Among spectators only two values were checked, water's binding among O on Ru and CO's barrier to burning among O on Rh (with 0.44 of a layer, against the measured 0.5), and the mean absolute error was 0.18 eV (20% of the mean size) in rev-vdW-DF2, 0.33 (37%) in r²SCAN+rVV10, 0.18 (21%) in optB88-vdW and 0.27 (30%) in RPBE. These are too few for a pass."], "members": [{"member": "none", "rev-vdW-DF2": 1.93, "r²SCAN+rVV10": 2.11, "optB88-vdW": 1.98, "RPBE": 1.68}, {"member": "O*, 8 in the cell, or 5.0 a nm²", "note": "Its own record lists doubts.", "rev-vdW-DF2": 1.5, "r²SCAN+rVV10": 1.58, "optB88-vdW": 1.4, "RPBE": 1.48}, {"member": "O*, 12 in the cell, or 7.5 a nm²", "note": "Its own record lists doubts.", "rev-vdW-DF2": 1.39, "r²SCAN+rVV10": 1.41, "optB88-vdW": 1.41, "RPBE": 1.16}], "agreement": {"margin": 0.05, "all methods but RPBE": {"on_each_member's_sign": {"agree": 3, "disagree": 0}, "on_each_pair's_order": {"agree": 2, "disagree": 0, "too_close_to_tell": 1}}, "all methods": {"on_each_member's_sign": {"agree": 3, "disagree": 0}, "on_each_pair's_order": {"agree": 2, "disagree": 0, "too_close_to_tell": 1}}, "r²SCAN+rVV10 against rev-vdW-DF2": {"on_each_member's_sign": {"agree": 3, "disagree": 0}, "on_each_pair's_order": {"agree": 3, "disagree": 0}, "mean_difference": 0.0933, "mean_absolute_difference_as_percent_of_the_mean_size": 5.8, "mean_absolute_difference_in_changes_between_members_as_percent_of_their_mean_size": 29.6}, "optB88-vdW against rev-vdW-DF2": {"on_each_member's_sign": {"agree": 3, "disagree": 0}, "on_each_pair's_order": {"agree": 2, "disagree": 0, "too_close_to_tell": 1}, "mean_difference": -0.01, "mean_absolute_difference_as_percent_of_the_mean_size": 3.5, "mean_absolute_difference_in_changes_between_members_as_percent_of_their_mean_size": 27.8}, "RPBE against rev-vdW-DF2": {"on_each_member's_sign": {"agree": 3, "disagree": 0}, "on_each_pair's_order": {"agree": 3, "disagree": 0}, "mean_difference": -0.167, "mean_absolute_difference_as_percent_of_the_mean_size": 10.4, "mean_absolute_difference_in_changes_between_members_as_percent_of_their_mean_size": 42.6}}}]}